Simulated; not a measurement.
{"material": "amorphous In₇₉Zn₂₁ oxide", "family": "amorphous oxide semiconductors", "design": {"base": "In", "second": "Zn", "second_percent": 21, "third": null, "third_percent": 0, "fourth": null, "fourth_percent": 0}, "nominal_atomic_percent": {"In": 32.99, "O": 58.25, "Zn": 8.77}, "method": "One cell of this glass, which learned potentials quenched from the melt and DFT then relaxed. One cell's values scatter about the glass's. Springs kept the hot anions from pairing. So fast a quench leaves more disorder than a real glass has, and the composition may really crystallise or unmix. VASP then calculated the cells in r²SCAN+rVV10 at one k-point, without spin. A cell counts as relaxed if no force is over 0.15 eV/Å. A learned potential proposes how the ions follow a strain or a field, and directions in which it slides are pinned. That can leave one cell's modulus a fifth too high. The moduli are Voigt's averages, an upper bound. Neighbours are counted within 1.32 times the cation's usual distance to its three nearest anions, and their means are over the cations. The mean bond length averages each kind of bond's median. The formation energy is from the elements' crystals and molecules, whose runs had their own cutoff and k-meshes, with no correction. The electrons' responses are plain r²SCAN's. ε∞ is from our DFT code, by perturbation theory on a 3×3×3 mesh, with the cells as VASP had relaxed them. The ions' part of κ is VASP's, with Born charges from a finite field at one k-point. The spectrum is VASP's, of independent electrons on a 3×3×3 mesh, with the empty bands raised by HSE06's shift. Tauc's line is fitted where α is 30,000 to 200,000 per cm, and no gap is given where it ends well below the cells' lowest transitions. The index is at 633 nm, from our DFT code's ε∞, with that spectrum's dispersion.", "check_against_measurements": {"summary": "Against measurements on dense films and bulk glasses of oxides and oxynitrides, this method's mean error, and its root-mean-square error in a change, were: density 1% low and 5% (45 cases); Young's modulus 18% low and 21% (29 cases); index 1% high and 3% (34 cases); dielectric constant κ 3% low and 37% (76 cases); Tauc gap 13% low and 23% (31 cases, and 1 with no value). Over amorphous materials of all sorts, they were 1% high and 2% for 50 bond lengths, and 1% high and 13% for 53 coordination numbers. No formation energy or thermal conductivity was compared. Those cases had ε∞ from VASP's finite field at one k-point, so the index and κ with our DFT code's ε∞ haven't been compared with measurements.", "properties": {"density": {"bar": "met", "least_change_taken_as_resolved": "12%"}, "Young's modulus": {"bar": "missed, with an error in a change of 21% (23% among films), against a bar of 11% and 64% for predicting no change", "least_change_taken_as_resolved": "26%"}, "refractive index": {"bar": "missed, with an error in a change of 4.1% among films, against a bar of 3.5% and 19% for predicting no change", "least_change_taken_as_resolved": "7%"}, "dielectric constant κ": {"bar": "missed, with an error in a change of 37% (45% among films), against a bar of 15% and 90% for predicting no change", "least_change_taken_as_resolved": "57%"}, "mean bond length": {"bar": "missed, with an error in a change of 2.7% among films, against a bar of 2% and 22% for predicting no change", "least_change_taken_as_resolved": "4%"}, "mean coordination number": {"bar": "missed, with an error in a change of 13% (15% among films), against a bar of 10% and 69% for predicting no change", "least_change_taken_as_resolved": "17%"}}}, "atoms_in_the_cell": {"In": 34, "O": 60, "Zn": 9}, "density_g_per_cm3": 6.71, "youngs_modulus_gpa": 108.235, "mean_coordination": 5.349, "mean_bond_length_angstrom": 2.134, "formation_energy_ev_per_atom": -1.733, "static_dielectric_constant": 15.027, "refractive_index": 2.23, "bulk_modulus_gpa": 110.079, "shear_modulus_gpa": 40.503, "electronic_dielectric_constant": 4.589, "hse06_gap_between_levels_at_gamma_ev": 1.92, "failures": [], "structure_from_the_learned_potential": {"cubic_cell_side_angstrom": 11.07, "positions_angstrom": {"In": [[1.156, 10.83, 8.716], [2.985, 5.249, 10.154], [2.996, 7.525, 8.242], [4.279, 10.294, 7.493], [4.237, 1.837, 2.606], [6.14, 3.746, 4.717], [5.63, 5.739, 7.242], [0.52, 1.02, 2.787], [10.239, 3.498, 4.556], [0.532, 6.433, 3.989], [7.304, 8.819, 5.913], [1.825, 2.232, 10.643], [9.454, 9.003, 9.287], [3.005, 7.202, 2.119], [3.84, 2.628, 7.6], [0.144, 6.122, 9.514], [9.825, 1.234, 10.438], [8.099, 5.894, 4.221], [7.951, 0.712, 3.344], [6.631, 8.244, 2.177], [4.047, 10.235, 11.027], [4.417, 10.075, 3.65], [9.856, 0.529, 6.037], [5.549, 5.263, 1.538], [0.789, 8.67, 0.536], [9.581, 9.07, 3.369], [8.67, 3.357, 7.406], [6.052, 7.745, 9.869], [0.787, 3.947, 7.314], [2.477, 4.104, 4.343], [7.088, 0.733, 8.623], [6.995, 10.996, 0.587], [10.994, 4.167, 1.446], [2.338, 0.858, 5.524]], "O": [[0.367, 1.786, 9.145], [3.038, 8.633, 3.932], [5.911, 9.159, 0.38], [0.049, 1.964, 0.914], [2.681, 0.731, 7.571], [6.12, 5.886, 5.116], [3.458, 3.265, 9.488], [0.59, 11.052, 4.95], [0.947, 3.181, 3.161], [4.37, 9.077, 9.175], [9.091, 4.562, 0.471], [6.286, 1.641, 4.156], [8.525, 7.367, 2.725], [4.278, 11.036, 5.483], [8.631, 10.254, 4.862], [5.116, 0.052, 1.982], [2.802, 9.049, 1.131], [6.451, 10.175, 7.124], [0.579, 4.891, 5.409], [1.966, 5.433, 8.219], [7.7, 7.965, 8.623], [7.99, 1.402, 6.753], [5.62, 0.725, 10.32], [7.442, 5.045, 8.199], [10.372, 10.275, 7.578], [3.601, 5.532, 0.984], [11.049, 8.265, 4.778], [2.486, 0.256, 10.303], [7.991, 9.991, 2.176], [8.167, 1.523, 1.336], [0.144, 9.972, 2.38], [4.441, 7.428, 6.651], [5.311, 1.232, 7.678], [2.617, 0.74, 3.392], [2.675, 6.099, 4.028], [2.37, 2.925, 6.076], [6.096, 8.928, 4.192], [3.429, 2.495, 0.889], [4.35, 3.639, 3.555], [10.963, 10.124, 10.332], [0.866, 7.048, 2.004], [6.886, 6.662, 0.502], [10.463, 7.528, 8.068], [8.348, 10.768, 9.977], [5.136, 3.843, 6.58], [10.511, 2.532, 6.464], [10.123, 4.778, 8.213], [5.054, 6.984, 2.719], [10.071, 7.473, 10.838], [6.245, 3.761, 0.177], [1.989, 9.184, 7.451], [9.761, 1.572, 3.852], [1.018, 4.449, 10.782], [4.694, 6.243, 9.161], [8.3, 4.048, 5.363], [1.857, 7.278, 10.095], [7.056, 4.489, 2.852], [8.313, 2.435, 9.364], [10.03, 5.122, 3.178], [8.544, 7.209, 5.813]], "Zn": [[8.806, 6.475, 7.646], [0.194, 8.66, 6.706], [4.468, 7.091, 4.703], [7.814, 3.377, 1.455], [6.178, 0.818, 5.931], [4.894, 2.496, 10.671], [1.36, 9.469, 3.939], [7.694, 4.269, 10.001], [8.83, 6.489, 0.878]]}}, "structure_relaxed_by_dft": {"cubic_cell_side_angstrom": 11.05, "positions_angstrom": {"In": [[1.143, 10.822, 8.698], [2.978, 5.236, 10.136], [2.99, 7.519, 8.239], [4.271, 10.266, 7.472], [4.256, 1.847, 2.596], [6.126, 3.747, 4.715], [5.628, 5.75, 7.232], [0.529, 1.017, 2.777], [10.223, 3.486, 4.551], [0.528, 6.417, 3.992], [7.283, 8.788, 5.914], [1.822, 2.23, 10.628], [9.428, 8.986, 9.266], [2.999, 7.19, 2.129], [3.828, 2.626, 7.584], [0.134, 6.117, 9.506], [9.798, 1.236, 10.43], [8.104, 5.879, 4.216], [7.94, 0.696, 3.337], [6.619, 8.222, 2.175], [4.042, 10.223, 11.003], [4.407, 10.059, 3.628], [9.838, 0.519, 6.02], [5.522, 5.232, 1.565], [0.791, 8.668, 0.537], [9.57, 9.048, 3.356], [8.659, 3.338, 7.398], [6.042, 7.718, 9.856], [0.784, 3.929, 7.311], [2.487, 4.098, 4.338], [7.075, 0.734, 8.6], [6.984, 10.965, 0.579], [10.97, 4.156, 1.441], [2.336, 0.853, 5.515]], "O": [[0.359, 1.794, 9.13], [3.038, 8.613, 3.937], [5.9, 9.129, 0.379], [0.046, 1.966, 0.918], [2.681, 0.732, 7.563], [6.132, 5.901, 5.121], [3.444, 3.257, 9.471], [0.591, 11.029, 4.938], [0.951, 3.18, 3.161], [4.361, 9.058, 9.162], [9.08, 4.539, 0.463], [6.268, 1.647, 4.13], [8.509, 7.345, 2.72], [4.272, 11.011, 5.465], [8.612, 10.229, 4.852], [5.125, 0.057, 1.964], [2.81, 9.034, 1.136], [6.432, 10.155, 7.115], [0.562, 4.888, 5.416], [1.963, 5.432, 8.193], [7.676, 7.932, 8.585], [7.984, 1.39, 6.733], [5.605, 0.711, 10.287], [7.412, 5.014, 8.183], [10.344, 10.255, 7.567], [3.589, 5.538, 0.98], [11.028, 8.252, 4.769], [2.463, 0.248, 10.3], [7.993, 9.963, 2.159], [8.166, 1.509, 1.32], [0.151, 9.962, 2.366], [4.448, 7.455, 6.653], [5.316, 1.257, 7.648], [2.63, 0.751, 3.38], [2.666, 6.091, 4.032], [2.356, 2.917, 6.055], [6.1, 8.937, 4.175], [3.423, 2.496, 0.891], [4.361, 3.669, 3.513], [10.934, 10.111, 10.318], [0.858, 7.05, 2.011], [6.859, 6.626, 0.503], [10.446, 7.517, 8.061], [8.324, 10.737, 9.951], [5.063, 3.879, 6.534], [10.499, 2.515, 6.454], [10.098, 4.772, 8.204], [5.047, 6.97, 2.725], [10.04, 7.466, 10.823], [6.23, 3.745, 0.197], [1.982, 9.174, 7.436], [9.745, 1.565, 3.837], [1.016, 4.45, 10.763], [4.681, 6.223, 9.142], [8.283, 4.033, 5.364], [1.845, 7.281, 10.084], [7.052, 4.475, 2.858], [8.298, 2.425, 9.35], [10.004, 5.108, 3.169], [8.551, 7.198, 5.802]], "Zn": [[8.804, 6.44, 7.621], [0.189, 8.64, 6.689], [4.465, 7.096, 4.707], [7.804, 3.36, 1.463], [6.172, 0.806, 5.904], [4.89, 2.483, 10.642], [1.361, 9.448, 3.934], [7.676, 4.265, 9.994], [8.805, 6.468, 0.877]]}}, "run_times": ["melt and quench on the learned potential PET-MAD-S 1.6, 6 runs (98 to 103 atoms): 6,493 to 7,800 s each on 4 vCPUs (AMD EPYC, Intel Xeon).", "r²SCAN response to a field in our DFT code, 4 runs (103 atoms): 28 to 35 s each on one H100."]}